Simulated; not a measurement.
{"formula": "TaW4Cr", "space_group": "P4/mmm", "property": "electric field gradients and quadrupole couplings", "method": {"name": "r²SCAN", "program": "dft", "known_error": "In our tests on 74 crystals, 83 quadrupole couplings of various elements lay typically 10% from the measured ones, and within 25% four times in five, though small ones can be far off."}, "notes": ["The gradients are for atoms at rest. Vzz is the tensor's principal value of largest size. A coupling is the size of eQVzz/h, for the isotope's tabulated quadrupole moment Q (Stone, IAEA, INDC(NDS)-0833, 2021). A site's number counts its element's sites in the structure's order.", "Spin–orbit coupling is left out, which can move the gradients at and beside Ta and W. In our tests it moved some heavy elements' by next to nothing, and Bi's in Bi₂Se₃ by over half.", "We haven't compared a gradient at W1 and W2 with measurement, so the known error doesn't cover it.", "The remaining notes are on the crystal's structure and ground state.", "r²SCAN puts the magnetic metals Cr, Fe and Co too low in energy beside many of their compounds, so one that has been made can seem unstable, most of all where that element is among its competing phases."], "caution": "Some of these results are doubtful; see the notes after them.", "values": {"sites": {"Ta": {"Vzz_1e21_V_per_m2": 8.7, "asymmetry": 0.0, "isotope": "181Ta", "quadrupole_coupling_size_MHz": 667, "highest_NQR_line_MHz": 143}, "W1": {"Vzz_1e21_V_per_m2": -5.38, "asymmetry": 0.0}, "W2": {"Vzz_1e21_V_per_m2": 4.82, "asymmetry": 0.0}, "Cr": {"Vzz_1e21_V_per_m2": -1.83, "asymmetry": 0.0, "Vzz_axis": "along c", "isotope": "53Cr", "quadrupole_coupling_size_MHz": 6.63, "highest_NQR_line_MHz": 3.31}}}, "structure": {"cell": {"a": 3.139, "c": 9.442}, "sites": [["Ta", "1a", 0, 0, 0], ["W", "2g", 0, 0, 0.3428], ["W", "2h", 0.5, 0.5, 0.1762], ["Cr", "1d", 0.5, 0.5, 0.5]], "relaxed_in": "r²SCAN", "starting_structure": "a calculated one from the Alexandria database"}, "ground_state": {"method": "r²SCAN", "program": "dft", "energy_above_hull_meV_per_atom": 100, "magnetic_order": "none"}, "notes_on_the_results": {"notes": ["By Löwdin's projections, Cr's d orbitals hold 5.21 electrons, and dxy + dx²−y² − (dxz + dyz)/2 − dz² is −0.04, with z along the axis of Vzz. These counts move charge from anions to cations, so they compare only between sites with like neighbours, and to about 0.03 electron. A positive imbalance makes Vzz more positive, but uneven p orbitals, which aren't counted, often outweigh it.", "At Ta, W1 and W2, a coarser mesh of k-points may change the gradient by up to a quarter, or by 0.04 × 10²¹ V/m² where it is small."]}, "run_times": {"this_property": ["r²SCAN single point with electric field gradients (6 atoms, 4,056 k-points): 11 s on 16 vCPUs (AMD EPYC).", "r²SCAN single point with electric field gradients (6 atoms, 1,960 k-points): 19 s on 4 vCPUs (AMD EPYC).", "r²SCAN single point (6 atoms, 968 k-points): 14 s on 4 vCPUs (AMD EPYC).", "Together these used 5.1 vCPU-minutes."]}}